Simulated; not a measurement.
{"formula": "La4CSb2", "space_group": "I4/mmm", "property": "Bader charges", "method": {"name": "r²SCAN+rVV10, with Bader's analysis of the density", "program": "our DFT code", "known_error": "In our tests on over 100 crystals, our DFT code's and VASP's mean charges of an element differed by 0.01 e in the median, and by about 0.3 e at most, in perchlorates, where our DFT code's match a calculation with all the electrons."}, "notes": ["Sites are numbered by element in the order of the structure's list, and are given only where an element's atoms differ by 0.05 e or more.", "A Bader charge is not an oxidation state: in a salt it's usually smaller, and in an alloy it also counts how the atoms share the space.", "Our own script averages the atoms' charges, and gives any maximum of the density on a bond between two like atoms of a non-metal or metalloid to those atoms.", "Electrons between the atoms, as in an electride, count as an atom's unless the density has a maximum there.", "The values leave out spin–orbit coupling."], "structure": {"cell": {"a": 5.092, "c": 16.538}, "sites": [["La", "4c", 0, 0.5, 0], ["La", "4e", 0, 0, 0.1601], ["C", "2a", 0, 0, 0], ["Sb", "4e", 0, 0, 0.3605]], "relaxed_in": "r²SCAN+rVV10", "starting_structure": "a calculated one from the Alexandria database"}, "values": {"mean_charges_e": {"La": 1.41, "C": -1.97, "Sb": -1.83}, "charges_of_unlike_sites_e": {"La1": 1.36, "La2": 1.45}, "mean_basin_volumes_Å3": {"La": 25.1, "C": 16.7, "Sb": 48.7}}, "ground_state": {"method": "r²SCAN+rVV10", "program": "our DFT code", "energy_above_hull_meV_per_atom": 76, "magnetic_order": "none"}, "run_times": {"this_property": ["Our DFT code, r²SCAN+rVV10 single point with Bader charges (7 atoms, 392 k-points): 22 s on 4 vCPUs (AMD EPYC)."]}}